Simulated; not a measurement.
{"formula": "Rb2YScTe4", "space_group": "P2/m", "property": "point defect", "of": {"defect": "Y vacancy"}, "method": {"name": "HSE06 supercell at one k-point, with the atoms held where r²SCAN+rVV10 left them after a search in PBEsol, and corrected for its size", "program": "VASP 6.6.1, with our DFT code for the band gap and the permittivities, and pydefect 0.10.1 for the correction", "known_error": "This sort of defect wasn't checked systematically, but donors' levels deeper than 0.1 eV were 0.3 eV from measured ones on average, and anion vacancies' 0.5 eV; it binds localised holes less deeply than our study in r²SCAN, by up to 2 eV in the widest gaps."}, "notes": ["Charges from +1 to −3 were calculated, in a supercell of 48 atoms whose images lie 9.8 Å apart. There, at one mean-value k-point, away from Γ, VASP relaxed 31 defect structures with PBEsol, and then, with r²SCAN+rVV10, the best at each charge that the defect held. A relaxation stops, often at its first step in the second functional, once it is predicted to gain under 4 meV more in the first or 8 meV in the second, and that gain is counted. One that runs out of steps may have up to 50 meV left. The size correction (after Kumagai and Oba) uses a static permittivity of 7.7 to 15.2 by axis.", "At a charge of −1 or above, the vacancy's holes can bond the anions around it in many ways. So further starting structures brought those anions together, or moved one towards the empty site. The most promising new structures, if any, were also relaxed in r²SCAN+rVV10, and count where it finds them clearly lower. A still lower one isn't ruled out.", "The remaining notes are on the crystal's structure and ground state.", "The gap in r²SCAN+rVV10 is typically 20 to 30% too narrow, by our tests.", "With spin–orbit coupling a gap in r²SCAN+rVV10 is usually too narrow, so it needn't be nearer the real one than the gap without."], "caution": "Some of these results are doubtful; see the notes after them.", "structure": {"cell": {"a": 7.622, "b": 4.396, "c": 8.789, "beta": 106.77}, "sites": [["Rb", "1a", 0, 0, 0], ["Rb", "1e", 0.5, 0.5, 0], ["Y", "1f", 0, 0.5, 0.5], ["Sc", "1g", 0.5, 0, 0.5], ["Te", "2m", 0.2433, 0, 0.6993], ["Te", "2n", 0.2786, 0.5, 0.306]], "relaxed_in": "r²SCAN+rVV10", "starting_structure": "a calculated one from the Alexandria database"}, "values": {"host_band_gap_eV": 1.76, "stable_charges": null, "transition_levels": [{"charges": "+1/-1", "above_valence_band_eV": null, "below_conduction_band_eV": null}, {"charges": "-1/-3", "above_valence_band_eV": 0.9, "below_conduction_band_eV": 0.86}]}, "ground_state": {"method": "r²SCAN+rVV10", "program": "our DFT code", "energy_above_hull_meV_per_atom": 8, "magnetic_order": "none"}, "notes_on_the_results": {"notes": ["VASP then ran HSE06 on five of the defect's structures and on the perfect cell, with the atoms held. Those are the states that were stable in r²SCAN or might become so, and the hybrid hasn't tested any other charge. The valence-band top is the perfect cell's highest level, moved by r²SCAN's step from its k-point to the true top, and the gap of 1.8 eV is HSE06's by our DFT code. These values leave out spin–orbit coupling, which narrows the ground state's gap by 0.29 eV.", "As the Fermi level rises through the gap, the defect's charge seems to go from +1 to −1, then −3. (+1/−1) isn't settled: at a charge of 0, its hole might trap itself in so polar a crystal, and no distortion that would trap it was calculated. Whatever that state's energy, the charges +1 and −1 cross 0.82 eV above the valence-band top and 0.95 eV below the conduction-band bottom, so the acceptor level is at least that deep. The charge of +1 may not be stable at all, since the state at a charge of 0 may lie lower. (−1/−3) lies 0.90 eV above the valence-band top and 0.86 eV below the conduction-band bottom. It takes more than one electron at once, but there the charge −2 lies 0.04 eV higher, so near that a negative U isn't shown.", "Counting from the valence-band top, the study from r²SCAN+rVV10's energies, in the same gap, has (+1/−2) unsettled at 0.67 eV; (−2/−3) at 1.02 eV. That study's energy at a charge of −2 isn't plain r²SCAN's, whose self-interaction tends to spread a carrier. The trapped hole's energy is taken from its orbital, as calculated in the same structure without that carrier.", "At a charge of −3, its 6 nearest Te (at first 3.08 Å away) move about 0.05 Å outwards. At a charge of −1, its 6 nearest Te (at first 3.08 Å away) move by up to 0.1 Å outwards and 0.6 Å inwards, and two Te have formed a bond of 2.79 Å. At a charge of +1, one Te atom nearby moves 2.5 Å, into the empty site, and then has 4 Te at 2.98 to 3.11 Å.", "With self-interaction taken out, the study in r²SCAN traps a hole 1.02 eV from the valence-band top, at a charge of −2. Methods can differ by half an eV or more on such a carrier, even on one structure.", "No charge more positive than +1 was calculated, though one was stable low in the gap for most such vacancies that we took further, so a level may be missing. At a charge of +1 it has in effect become Te on Y's site beside a vacancy of Te. No barrier to that change was calculated, so a plain vacancy may persist, with other levels. Only the nearest neighbours are listed, so longer bonds may be left out.", "The study in r²SCAN has these doubts, which the hybrid hasn't tested. With the Fermi level at the conduction-band bottom, Rb on Y's site and a distant vacancy of Rb together cost 0.6 eV less, so there this vacancy may turn into such a pair."]}, "run_times": {"this_property": ["Our DFT code, r²SCAN single point, 2 runs (8 atoms): 12 s (36 k-points) and 16 s (140 k-points) on 4 vCPUs (Intel Xeon).", "Our DFT code, r²SCAN single point with band energies (8 atoms, 36 k-points, bands at 96 k-points): 5 s on 16 vCPUs (AMD EPYC).", "Our DFT code, r²SCAN single point with band energies, 2 runs (8 atoms): 12 s (36 k-points, bands at 21 k-points) and 15 s (72 k-points, bands at 4 k-points) on 4 vCPUs (Intel Xeon).", "Our DFT code, HSE06 single point with band energies (8 atoms, 48 k-points, bands at 2 k-points): 2.4 min on 16 vCPUs (Intel Xeon).", "Our DFT code, r²SCAN DFPT Γ-point phonons, permittivity and Born charges with their ground state (8 atoms, 80 k-points, further k-points of its own for the field's response): 43 s on 16 vCPUs (AMD EPYC).", "pydefect, finite-size charge corrections, 42 runs: 2 to 10 s each on 4 vCPUs, summing to 2.7 min.", "Its runs, timed or not, include those on the perfect crystal, and the semilocal search for the defect's structures."]}}